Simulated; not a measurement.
{"title": "SF₄ breaking its S–F bond, on bare NiO(100)", "sort": "an etchant's dissociation", "process": "chemical etching, by neutral molecules or atoms in a vacuum, with no ions, light or solvent", "equation": "the surface + SF₄(g) → F (on 1 Ni) + SF₃ (on 2 Ni and 1 O), with the surface's Ni33–O81 parted", "notation": "A star marks an atom that is bound to the rest of the solid, a dot a dangling bond, and (g) one molecule or atom in the gas.", "surface": "bare NiO(100).", "molecules": ["SF₄, sulfur tetrafluoride"], "series": [{"series": "A molecule breaks one of its bonds on a bare surface (the surface: bare NiO(100))", "what_changes": "the etchant", "here": "SF₄"}, {"series": "A molecule breaks one of its bonds on a bare surface (the etchant: SF₄)", "what_changes": "the surface and its site", "here": "bare NiO(100)"}], "method": {"slab": "The slab was cut from the bulk crystal, with 3 planes, of which the lowest is held. Its (111) planes of Ni have opposed moments, and the lattice is cubic, at that state's relaxed volume. Its back is bare and relaxed. For this record DFT relaxed all but the 32 held atoms of the slab's 96 (Ni₄₈O₄₈), in a periodic cell of 11.74 by 11.74 Å at 90° (1.38 nm²) that is 20 Å high.", "dft": "Plane-wave PAW DFT, with a cutoff of 570 eV (around which the plane waves fade out), the Γ point alone, Gaussian smearing of 0.01 eV and a dipole correction. Each gas is one molecule in a box, at the same cutoff. Structures were converged on r²SCAN+rVV10's own forces, to 0.03 eV/Å unless a doubt says otherwise, by our optimiser, in which a learned potential only chooses the next point. Each energy is then a single point with a search for lower electronic states, magnetic ones included. The values in HSE06-D3(BJ), rev-vdW-DF2, RPBE and ωB97M-V are such single points on r²SCAN+rVV10's structures, and not those methods' own minima or saddles. RPBE has no dispersion term, so can put a state that dispersion binds, as it does a large adsorbed molecule, far too high.", "search": "Paths were searched with the potential PET-MAD (PET-MAD-S 1.6, learned from r²SCAN without spin), with D3(BJ) added. From 2 choices of reacting atoms it relaxed 152 poses with the bonds half made, tried to climb from 2 of them to saddles, and drove the bonds from 16 other starts, and found 17 paths, repeats included. 3 of the lowest paths were then tried in DFT. The record gives one that runs downhill from the gas if there is one, and otherwise the lowest, preferring those without side reactions. Each saddle has a negative curvature in DFT, and was followed down on both sides. A lower path, or another reaction altogether, may exist. Any barrier between the gas and the path's start wasn't searched for in DFT. Beside those counts, a second search from 22 new starts, with another learned potential, offered DFT two further paths. The lowest product was sought from poses of the whole gas, and then by 647 relaxations in another learned potential, with the fragments set down at random sites or as in like cases' products. DFT relaxed 4 of the forms that those searches gave. The times that are listed leave out those searches' runs on the potentials.", "zero_point_terms": "They are harmonic, from the vibrations of 15 atoms at and around the reacting bonds, with all the others held.", "warnings": "The optimiser's points go through the program's interface for dynamics, which can warn of a trajectory's energy whenever the search jumps to an unrelated structure. A real change of electronic state at a given structure shows against its single point, and is then listed as a doubt."}, "known_errors": ["This sort of step hasn't been checked against measurements. Where 17 saddles from the same search were set against experiments, mostly for small molecules on silicon and metals, r²SCAN+rVV10's energy from the gas was off by 0.38 eV on average (70% of their mean size), and too low in 16.", "In a random 44 steps with a whole barrier, a harder search from another seed moved that by a mean 0.04 eV (3%), and lowered no highest saddle by over 0.05 eV, but in two it found only a barrier 0.3 or 0.5 eV (5 or 48%) higher. Of eight with a partial or stray path, it lowered one by 1.05 eV (75% of those barriers' mean). Of 11 with no barrier, it gave a saddle in one. ", "Energies are electronic ones, extrapolated to no smearing, with no zero-point, thermal or entropy terms and no spin–orbit coupling. They hold for this slab and coverage, and the slab's size wasn't varied for this case.", "The usual search tries only some starts, at nearby pairs of sites, so for a dissociation it can miss a much easier route, such as an attack from another side or by a farther atom."], "doubts": ["No Hubbard U is applied to Ni.", "Some of these results are doubtful; see the notes after them."], "reacting_bonds": {"mechanism_searched": "One S–F bond parts. The halves were drawn towards open atoms of the surface, but are free to end anywhere, or to part further.", "site_and_mechanism": "with F drawn to Ni and S to O", "bonds_to_break": ["F98–S97"], "pairs_that_the_search_drew_together": ["Ni65–F98", "O81–S97"]}, "outcome": "One saddle was found on the path. The lowest product found with no other bond of the gas parted is F (on 2 Ni) + SF₃ (on 2 Ni and 1 O).", "values": [{"quantity": "barrier, for a later part of the step", "definition": "The energy of the saddle less that of the path's start.", "eV": {"r²SCAN+rVV10": 0.55, "HSE06-D3(BJ)": 0.62, "rev-vdW-DF2": 0.39, "RPBE": 0.39, "ωB97M-V": 0.62}, "agreement": "The slab's 4 methods with dispersion span 0.23 eV, or 42% of r²SCAN+rVV10's value.", "zero_point_term_to_add_eV": {"r²SCAN+rVV10": 0.0}}, {"quantity": "saddle's energy from the gas, for a later part of the step", "definition": "The energy of the saddle less that of the reactants apart. It's negative where the saddle lies below the gas's level.", "eV": {"r²SCAN+rVV10": -0.62, "HSE06-D3(BJ)": -0.21, "rev-vdW-DF2": -0.45, "RPBE": 0.57, "ωB97M-V": -0.25}, "agreement": "The slab's 4 methods with dispersion agree on the sign, and span 0.41 eV, or 66% of r²SCAN+rVV10's value. RPBE, without dispersion, has the opposite sign to r²SCAN+rVV10.", "zero_point_term_to_add_eV": {"r²SCAN+rVV10": 0.01}}, {"quantity": "reverse barrier, for a part of the step", "definition": "The energy of the saddle less that of the path's end.", "eV": {"r²SCAN+rVV10": 0.15, "HSE06-D3(BJ)": 0.23, "rev-vdW-DF2": 0.24, "RPBE": 0.33, "ωB97M-V": 0.2}, "agreement": "The slab's 4 methods with dispersion span 0.09 eV, or 60% of r²SCAN+rVV10's value.", "zero_point_term_to_add_eV": {"r²SCAN+rVV10": -0.01}}, {"quantity": "largest rise", "definition": "Each method's own largest rise from one state to a later one, between the reactants and the products, among the states that it calculated. In r²SCAN+rVV10 it's from the path's start to the saddle.", "eV": {"r²SCAN+rVV10": 0.55, "HSE06-D3(BJ)": 0.62, "rev-vdW-DF2": 0.39, "RPBE": 0.57, "ωB97M-V": 0.62}, "agreement": "The slab's 4 methods with dispersion span 0.23 eV, or 42% of r²SCAN+rVV10's value.", "zero_point_term_to_add_eV": {"r²SCAN+rVV10": 0.0}}, {"quantity": "adsorption energy, as an adduct"}, {"quantity": "reaction energy", "definition": "The energy of the path's end less that of the reactants apart. It's negative where the step releases energy. The product is the minimum in which this path ends, and may not be the lowest.", "eV": {"r²SCAN+rVV10": -0.76, "HSE06-D3(BJ)": -0.45, "rev-vdW-DF2": -0.69, "RPBE": 0.24, "ωB97M-V": -0.46}, "agreement": "The slab's 4 methods with dispersion agree on the sign, and span 0.31 eV, or 41% of r²SCAN+rVV10's value. RPBE, without dispersion, has the opposite sign to r²SCAN+rVV10.", "zero_point_term_to_add_eV": {"r²SCAN+rVV10": 0.02}}, {"quantity": "reaction energy to the lowest product found", "definition": "The energy of the same bond's splitting, to the lowest product of a separate search over sites and conformers, which a learned potential proposed and DFT relaxed. No path to that product was calculated. This case's series take this value. In it S97 is bonded to O81, F99, F101 and F100; F98 is bonded to Ni65 and Ni68. The lowest product also has Ni33–O81, O49–Ni65, Ni65–O81 and Ni65–O93 parted, which its energy includes.", "eV": {"r²SCAN+rVV10": -0.87, "HSE06-D3(BJ)": -0.56, "rev-vdW-DF2": -0.99, "RPBE": -0.18, "ωB97M-V": -0.51}, "agreement": "The slab's 4 methods with dispersion agree on the sign, and span 0.48 eV, or 55% of r²SCAN+rVV10's value. RPBE, without dispersion, has the same sign as r²SCAN+rVV10."}], "notes": ["HSE06-D3(BJ)'s values are less sure, since the program warned of the surface before the step, the path's start, the saddle and the path's end (dispersion reference change).", "D3's coefficients for Ni switch near these structures, by a step of about 0.07 eV for each such atom, so HSE06-D3(BJ)'s values, and any that build on them, are less sure."], "states": {"about": "All of these are r²SCAN+rVV10's, unless a key names another method. An atom's number is its place in the cell, and a bonded neighbour is any atom within about 1.3 times the sum of the covalent radii, which at a saddle can be a mere contact. Energies count from the surface before the step, with any arriving gas far away. An imaginary wavenumber is from DFT's curvature along a direction that the optimiser's model gave, so its size is a lower limit. Atoms' moments are Hirshfeld's. A slab's gap and edges are those of the whole thin slab at its k-points, surface states and underside included, so they aren't the material's own. Where a molecule has no bound empty level, its LUMO is a state of its box. The dipole is the whole cell's, and is positive where its positive end is on top.", "in_order": [{"state": "the surface before the step", "is": "a minimum", "bonded_neighbours_Å": {"Ni65": "O49 2.04, O93 2.07, O96 2.07, O84 2.08, O81 2.08", "O81": "Ni33 2.06, Ni73 2.07, Ni74 2.07, Ni66 2.08, Ni65 2.08"}, "bader_charges_e": {"Ni65": 1.25, "O81": -1.25}, "moments_muB": {"cell": 0.0, "Ni1": 1.6, "Ni2": 1.6, "Ni3": 1.6, "Ni4": 1.6}, "gap_eV": {"r²SCAN+rVV10": 1.88, "HSE06-D3(BJ)": 3.6}, "band_edges_from_the_vacuum_eV": {"r²SCAN+rVV10": {"highest_filled": -4.78, "lowest_empty": -2.9}, "HSE06-D3(BJ)": {"highest_filled": -5.6, "lowest_empty": -2.0}}, "dipole_e_Å": 0.0}, {"state": "the arriving gas", "is": "a molecule of SF₄", "lengths_Å": {"F98–S97": 1.56}, "bonded_neighbours_Å": {"S97": "F98 1.56, F99 1.56, F101 1.66, F100 1.66", "F98": "S97 1.56"}, "bader_charges_e": {"S97": 2.69, "F98": -0.68}, "homo_lumo_gap_eV": {"r²SCAN+rVV10": 5.69, "HSE06-D3(BJ)": 7.04}}, {"state": "the path's start", "is": "a minimum", "energy_eV": -1.17, "lengths_Å": {"F98–S97": 1.65, "Ni65–F98": 2.23, "O81–S97": 1.9}, "bonded_neighbours_Å": {"Ni65": "O96 2.04, O49 2.05, O93 2.08, O84 2.09, O81 2.14", "O81": "S97 1.90, Ni65 2.14, Ni66 2.15, Ni73 2.15, Ni74 2.16", "S97": "F99 1.63, F98 1.65, F100 1.77, F101 1.78, O81 1.90", "F98": "S97 1.65"}, "bader_charges_e": {"Ni65": 1.28, "O81": -1.16, "S97": 2.26, "F98": -0.67, "sum over the atoms from the gas": -0.32}, "moments_muB": {"cell": 0.0, "Ni10": -1.61, "Ni9": -1.61, "Ni1": 1.6, "Ni2": 1.6}, "gap_eV": {"r²SCAN+rVV10": 1.76, "HSE06-D3(BJ)": 3.67}, "dipole_e_Å": -0.5, "other_bonds_since_the_reactants": "Ni66–F100 and Ni73–F101 formed"}, {"state": "the saddle", "is": "a saddle", "energy_eV": -0.62, "lengths_Å": {"F98–S97": 2.51, "Ni65–F98": 1.85, "O81–S97": 1.62}, "imaginary_wavenumber_per_cm": 151, "bonded_neighbours_Å": {"Ni65": "F98 1.85, O96 2.03, O93 2.13, O84 2.13, O49 2.16", "O81": "S97 1.62", "S97": "F99 1.58, F100 1.74, F101 1.75, O81 1.62", "F98": "Ni65 1.85"}, "bader_charges_e": {"Ni65": 1.32, "O81": -1.25, "S97": 2.33, "F98": -0.72, "sum over the atoms from the gas": -0.3}, "moments_muB": {"cell": 0.0, "Ni10": -1.61, "Ni9": -1.61, "Ni77": 1.61, "Ni65": -1.61}, "gap_eV": {"r²SCAN+rVV10": 1.44, "HSE06-D3(BJ)": 3.27}, "dipole_e_Å": -0.6, "other_bonds_since_the_reactants": "Ni66–F100 and Ni73–F101 formed, and Ni33–O81 parted"}, {"state": "the path's end", "is": "a minimum", "energy_eV": -0.76, "lengths_Å": {"F98–S97": 3.17, "Ni65–F98": 1.84, "O81–S97": 1.54}, "bonded_neighbours_Å": {"Ni65": "F98 1.84, O96 2.01, O93 2.14, O84 2.15", "O81": "S97 1.54", "S97": "O81 1.54, F99 1.55, F100 1.78, F101 1.78", "F98": "Ni65 1.84"}, "bader_charges_e": {"Ni65": 1.31, "O81": -1.34, "S97": 2.49, "F98": -0.75, "sum over the atoms from the gas": -0.22}, "moments_muB": {"cell": 0.0, "Ni9": -1.61, "Ni77": 1.61, "Ni66": -1.61, "Ni65": -1.61}, "gap_eV": {"r²SCAN+rVV10": 1.29, "HSE06-D3(BJ)": 3.31}, "dipole_e_Å": -0.63, "other_bonds_since_the_reactants": "Ni66–F100 and Ni73–F101 formed, and Ni33–O81 parted"}]}, "structures": {"about": "Positions in Å of the reacting groups and the atoms that hold them, with the vacuum along +z. The minima and saddles are r²SCAN+rVV10's. The slab is periodic in its plane, so two bonded atoms may be printed a cell apart.", "the path's start": "O49 11.74 11.75 8.07; Ni65 11.69 11.70 10.13; Ni66 11.67 14.71 10.16; Ni73 14.70 11.69 10.16; Ni74 14.70 14.72 10.12; O81 13.19 13.20 10.38; O84 13.18 10.25 10.09; O93 10.23 13.20 10.09; O96 10.24 10.26 10.10; S97 13.31 13.33 12.27; F98 12.15 12.16 12.26; F99 13.21 13.23 13.90; F100 11.94 14.45 12.24; F101 14.45 11.96 12.24", "the saddle": "O49 11.75 11.76 8.09; Ni65 11.64 11.65 10.25; Ni66 11.64 14.72 10.18; Ni73 14.71 11.66 10.18; Ni74 14.75 14.76 10.12; O81 13.18 13.20 10.67; O84 13.22 10.23 10.08; O93 10.21 13.23 10.07; O96 10.21 10.22 10.06; S97 13.48 13.50 12.23; F98 11.70 11.72 12.10; F99 12.99 13.00 13.66; F100 12.05 14.50 12.24; F101 14.49 12.07 12.24", "the path's end": "O49 11.76 11.76 8.11; Ni65 11.57 11.59 10.32; Ni66 11.64 14.73 10.20; Ni73 14.72 11.66 10.20; Ni74 14.78 14.78 10.09; O81 13.12 13.14 10.83; O84 13.22 10.24 10.10; O93 10.22 13.23 10.09; O96 10.17 10.18 9.99; S97 13.54 13.56 12.25; F98 11.28 11.33 12.12; F99 12.80 12.81 13.38; F100 12.17 14.69 12.28; F101 14.68 12.19 12.27"}, "notes_on_the_results": {"doubts": ["The program warned of the lowest product in HSE06-D3(BJ) (dispersion reference change).", "The path starts from an adduct, with O81–S97 formed already. No saddle was located for that, and any adsorption energy may be an adduct's."]}, "run_times": ["search for the step's paths with the learned potential PET-MAD and D3(BJ) (101 atoms): 692 s on 16 vCPUs (AMD EPYC).", "starts for a second search with the learned potential PET-MAD and D3(BJ) (101 atoms): 340 s on 8 vCPUs (AMD EPYC).", "searches for saddles and their ends with a learned potential, and not DFT (101 atoms): 42 s on one shared H100.", "single points on a second search's paths with the learned potential PET-MAD and D3(BJ) (101 atoms): 74 s on 4 vCPUs (AMD EPYC).", "r²SCAN+rVV10 relaxation, with the learned potential PET-MAD choosing the steps, 5 runs (96 to 101 atoms): 280 to 515 s each on 16 vCPUs (AMD EPYC, AMD EPYC 9755, Intel Xeon 6975P-C).", "r²SCAN+rVV10 single point, with a search for lower electronic states, 8 runs (96 to 101 atoms): 481 to 960 s each on 16 vCPUs (AMD EPYC, AMD EPYC 9755, Intel Xeon, Intel Xeon 6975P-C).", "r²SCAN+rVV10 relaxation of a molecule in the DFT code, with the learned potential PET-MAD choosing the steps (5 atoms): 26 s on 8 vCPUs (AMD EPYC).", "r²SCAN+rVV10 single point of a molecule in the DFT code, with a search for lower electronic states (5 atoms): 24 s on 8 vCPUs (AMD EPYC).", "r²SCAN+rVV10 search for saddles and their ends in the DFT code, with the learned potential PET-MAD choosing the steps (101 atoms): 3,418 s on 16 vCPUs (Intel Xeon).", "rev-vdW-DF2 single point, with a search for lower electronic states, 2 runs (96 to 101 atoms): 348 to 593 s each on 16 vCPUs (AMD EPYC, AMD EPYC 9755).", "RPBE single point, with a search for lower electronic states, 2 runs (96 to 101 atoms): 198 to 454 s each on 16 vCPUs (AMD EPYC, AMD EPYC 9755).", "HSE06-D3(BJ) single point, with a search for lower electronic states (101 atoms): 30 s on one H100.", "ωB97M-V single point, with a search for lower electronic states (101 atoms): 55 s on one H100.", "rev-vdW-DF2 single point of a molecule in the DFT code, with a search for lower electronic states (5 atoms): 17 s on 8 vCPUs (AMD EPYC).", "RPBE single point of a molecule in the DFT code, with a search for lower electronic states (5 atoms): 8 s on 8 vCPUs (AMD EPYC).", "HSE06-D3(BJ) single point of a molecule in the DFT code, with a search for lower electronic states (5 atoms): 17 s on 8 vCPUs (AMD EPYC).", "ωB97M-V single point of a molecule in the DFT code, with a search for lower electronic states (5 atoms): 55 s on 8 vCPUs (AMD EPYC).", "HSE06-D3(BJ) single point, with a search for lower electronic states (96 atoms): 26 s on one H200.", "ωB97M-V single point, with a search for lower electronic states (96 atoms): 42 s on one H200.", "rev-vdW-DF2 single points on 3 structures in the DFT code, with a search for lower electronic states (101 atoms): 1,790 s on 16 vCPUs (AMD EPYC 9755).", "RPBE single points on 3 structures in the DFT code, with a search for lower electronic states (101 atoms): 744 s on 16 vCPUs (AMD EPYC).", "HSE06-D3(BJ) single points on 3 structures in the DFT code, with a search for lower electronic states (101 atoms): 61 s on one H100.", "ωB97M-V single points on 3 structures in the DFT code, with a search for lower electronic states (101 atoms): 160 s on one H100.", "r²SCAN+rVV10 force constants by finite differences in the DFT code, 4 runs (96 to 101 atoms): 1,574 to 4,297 s each on 16 vCPUs (AMD EPYC 9755, Intel Xeon).", "r²SCAN+rVV10 force constants by finite differences in the DFT code (5 atoms): 89 s on 8 vCPUs (AMD EPYC)."]}